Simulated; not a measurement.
{"formula": "Li3MoO4", "space_group": "Pmmn", "property": "magnetic ground state among collinear orders", "method": {"name": "r²SCAN+U (U = 2.7 eV on Mo)", "program": "dft", "known_error": "On oxides and halides with a U in our tests, it told rightly whether a magnet has a net moment or is an antiferromagnet in 158 of 184, missed measured ordered moments by 0.3 μB on average, and gave an order to 10 of 11 that really have none. Its competing phases and elements may have used any of our builds. Put on one zero, their energies agreed within 0.13 meV per atom in nine of ten, but about one magnetic run in fifty ended in another state."}, "notes": ["The moments are spins alone, and a site's is that within a sphere whose radius is about 0.4 of its atom's shortest bond. That holds only a third to three quarters of a 4d or 5d ion's spin.", "A label such as O2 counts that element's sites, in the structure's order.", "The gap in r²SCAN+U may be too narrow, but a U on Mo or W can also open a gap in a crystal that is really a metal.", "A U can give moments to a compound with one d electron that really has none, as it does the metal SrVO₃, and VO₂, whose ions really pair."], "caution": "Some of these results are doubtful; see the notes after them.", "values": {"magnetic_order": "antiferromagnetic", "kind_of_order_is_decided_in_this_method": true, "net_moment_μB_per_formula_unit": 0.0, "site_moments_μB": {"Mo": [0.44, -0.44], "O2": [0.03, -0.03], "O3": [0.03, -0.03]}, "list_of_orders": [{"order": "the ground state's order (spins opposed in all of the Mo–Mo pairs at 4.02 Å, half at 4.41 Å, none at 5.94 Å and all at 6.85 Å)", "energy_meV_per_magnetic_atom": -48}, {"order": "spins opposed in all of the Mo–Mo pairs at 4.02 Å, half at 4.41 Å, all at 5.94 Å and all at 6.85 Å", "energy_meV_per_magnetic_atom": -48}, {"order": "spins opposed in all of the Mo–Mo pairs at 4.02 Å, half at 4.41 Å, all at 5.94 Å and none at 6.85 Å", "energy_meV_per_magnetic_atom": -48}, {"order": "spins opposed in all of the Mo–Mo pairs at 4.02 Å, half at 4.41 Å, none at 5.94 Å and none at 6.85 Å", "energy_meV_per_magnetic_atom": -48}, {"order": "parallel spins", "energy_meV_per_magnetic_atom": 0}]}, "structure": {"origin_choice": 2, "cell": {"a": 4.076, "b": 6.697, "c": 5.991}, "sites": [["Li", "2a", 0.25, 0.25, 0.1907], ["Li", "4e", 0.25, 0.5055, 0.655], ["Mo", "2b", 0.25, 0.75, 0.1511], ["O", "2a", 0.25, 0.25, 0.845], ["O", "2b", 0.25, 0.75, 0.8497], ["O", "4e", 0.25, 0.521, 0.327]], "relaxed_in": "r²SCAN+U (U = 2.7 eV on Mo)", "starting_structure": "a calculated one from the Open Quantum Materials Database"}, "ground_state": {"method": "r²SCAN+U", "program": "dft", "energy_above_hull_meV_per_atom": 5}, "notes_on_the_results": {"notes": ["By their coarse meshes of k-points, the list's energies can be several meV off.", "Spins are opposed in all of the Mo–Mo pairs at 4.08 Å and in half at 4.32 Å. The spins form alternating (110) layers, 3.5 Å apart. The pairs that O bridges at over 140° are Mo–O–Mo at 4.08 Å (179°), all opposed.", "This is the lowest state found from 11 collinear starts. The list's distances and energies, per Mo, are from rougher runs with fewer k-points, on the structure relaxed from parallel spins. With the two compared states relaxed and with the full k-points, this state lies 113 meV per Mo below parallel spins. The list leaves out further states, from −14.2 up. In the list, the state at 0 is a metal.", "This order ends lower than in the list, after a relaxation that strains the crystal by up to 2.3% and shifts atoms by up to 0.06 Å.", "The electrons with a U may settle in several states, and this is the lowest that a search found in this cell."]}}